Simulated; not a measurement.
{"formula": "CaCoGe2O6", "space_group": "C2/c", "property": "effective masses", "method": {"name": "r²SCAN+U without spin–orbit coupling or phonons, as the bare bands' conductivity masses, averaged over each edge's carriers at 300 K", "program": "The DFT code and BoltzTraP2 26.3.1"}, "notes": ["A carrier's mass is the harmonic mean over directions.", "The distance to the next band is the least at one k-point, among the states within 0.1 eV of the edge.", "The moments are held in their order, which a real crystal may have lost at 300 K. Another order, even of nearly the same energy, can halve or double a heavy mass.", "Values are capped at 50 mₑ. A heavier mass is only rough, and the interpolation's noise can make it far too light.", "These masses can depend strongly on the U, and with the same U two codes differed by a quarter in one of our tests. Real carriers in such a crystal may hop as small polarons, which are left out.", "The remaining notes are on the crystal's structure and ground state.", "In our tests on oxides, the gap in r²SCAN with a U missed measured ones by 0.5 eV on average, and was about as often too wide as too narrow.", "r²SCAN+U can choose the wrong magnetic order, or give one to a crystal that really has none."], "caution": "Some of these results are doubtful; see the notes after them.", "values": {"electron_mass_mₑ": 0.4, "electron_masses_by_direction_mₑ": {"at 7° from c": 0.38, "at 7° from the normal to the bc plane": 0.39, "along b": 0.43}, "electron_density_of_states_mass_mₑ": 0.39, "effective_density_of_conduction_states_at_300_K_per_cm3": 6.2e+18, "distance_to_the_next_conduction_band_of_its_spin_eV": 0.91, "hole_mass_mₑ": 14, "hole_masses_by_direction_mₑ": {"along c": 5.7, "along b": 33, "normal to the bc plane": "over 50"}, "hole_density_of_states_mass_mₑ": 10, "effective_density_of_valence_states_at_300_K_per_cm3": 7.9e+20, "distance_to_the_next_valence_band_of_its_spin_eV": 0.02}, "structure": {"cell": {"a": 10.163, "b": 8.946, "c": 5.452, "beta": 105.04}, "sites": [["Ca", "4e", 0, 0.1964, 0.25], ["Co", "4e", 0, 0.5907, 0.25], ["Ge", "8f", 0.2154, 0.0984, 0.7717], ["O", "8f", 0.1089, 0.4072, 0.1362], ["O", "8f", 0.1367, 0.2631, 0.6553], ["O", "8f", 0.1413, 0.0293, 0.0144]], "relaxed_in": "r²SCAN+U (U = 2.3 eV on Co)", "starting_structure": "a calculated one from the Materials Project"}, "ground_state": {"method": "r²SCAN+U", "program": "dft", "energy_above_hull_meV_per_atom": 0, "magnetic_order": "antiferromagnetic"}, "notes_on_the_results": {"notes": ["Holes: 5.68 mₑ along c, 32.9 along b and 1200 normal to the bc plane, with a harmonic mean of 14.5. Their density-of-states mass, with all bands and valleys, is 9.97 mₑ. At the edge's own wavevector, the next band of its spin lies 0.18 eV lower. Among the states within 0.1 eV of the edge, that vertical distance falls to about 0.02 eV.", "The magnetic cell is twice as large as the crystal's primitive cell. That folds the bands, so the next band can be the same one, brought from another wavevector."], "on_the_method": {"known_error": "We have no test on magnets or on bands as narrow as its holes', whose masses depend strongly on the functional and the U, and whose real carriers often hop as small polarons."}}, "run_times": {"this_property": ["r²SCAN+U single point with band energies, 7 runs (40 atoms, 90 k-points, spin-polarised): from 24 s (bands at 1 k-point) to 3.1 min (bands at 320 k-points) on 16 vCPUs (AMD EPYC), summing to 10 min.", "BoltzTraP2, band interpolation and Boltzmann transport (40 atoms, 14 bands, 287 irreducible k-points): 14 s on 4 vCPUs (AMD EPYC).", "Together these used 2.8 vCPU-hours."]}}